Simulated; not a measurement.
{"formula": "Ba3SiO5", "space_group": "P-43m", "property": "lattice thermal conductivity", "of": {"temperature_K": 300}, "method": {"name": "harmonic phonons by finite displacements in r²SCAN", "program": "Our DFT code for the forces and phonopy 4.13 for the interpolation, with our own scripts for the force constants and sums", "known_error": "In our tests of r²SCAN, 11 of 136 crystals with a measured structure had an imaginary mode, and in 7 crystals whose lowest mode was at 20i to 73i cm⁻¹, VASP's lay within 9 cm⁻¹ of it."}, "notes": ["The remaining notes are on the crystal's structure and ground state.", "The gap in r²SCAN is typically 20 to 30% too narrow, by our tests."], "caution": "Some of these results are doubtful; see the notes after them.", "structure": {"cell": {"a": 5.488}, "sites": [["Ba", "3c", 0, 0.5, 0.5], ["Si", "1a", 0, 0, 0], ["O", "1b", 0.5, 0.5, 0.5], ["O", "4e", 0.173, 0.173, 0.173]], "relaxed_in": "r²SCAN", "starting_structure": "a calculated one from the Open Quantum Materials Database"}, "values": {"conductivity_W_per_m_K": null}, "ground_state": {"method": "r²SCAN", "program": "our DFT code", "energy_above_hull_meV_per_atom": 89, "magnetic_order": "none"}, "notes_on_the_results": {"notes": ["No conductivity was calculated, since the Boltzmann equation needs every phonon to be real.", "There are imaginary modes at 2 of the 6 wavevectors that were calculated. The lowest calculated mode is 56i cm⁻¹ at R. It has 70% of its kinetic energy on Ba and 30% on O. O moves furthest. So the crystal would distort at 0 K, unless zero-point motion prevents it. Heat can make such a structure stable, which harmonic phonons can't show.", "The remaining notes are on the crystal's structure and ground state.", "The crystal lies 89 meV per atom above another structure of this formula, a measured one (COD 2106454) in space group I4/mcm."]}, "run_times": {"this_property": ["Our DFT code, r²SCAN single point, 5 runs (9 atoms, 128 k-points): 8 to 18 s each on 4 vCPUs (AMD EPYC), summing to 79 s.", "Our DFT code, r²SCAN single point, 27 runs: from 7 s (18 atoms, 4×4×4 k-mesh) to 29 s (36 atoms, 32 k-points) on 16 vCPUs (AMD EPYC), summing to 7.6 min.", "Our DFT code, r²SCAN DFPT permittivity and Born charges with their ground state (9 atoms, 54 k-points, further k-points of its own for the field's response): 17 s on 4 vCPUs (AMD EPYC).", "phonopy, phonon spectrum and thermal properties from given force constants (9 atoms): 2 s on 4 vCPUs (AMD EPYC).", "phonopy, phonon density of states from given force constants (9 atoms): 1 s on 4 vCPUs (AMD EPYC).", "Together these used 2.1 vCPU-hours."]}}